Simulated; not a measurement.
{"formula": "Cu2In2TeS3", "space_group": "C2", "property": "point defect", "of": {"defect": "F on S's site", "site": ["S", "4c", 0.2498, 0.7282, 0.7255]}, "method": {"name": "HSE06 supercell at one k-point, with the atoms held where r²SCAN left them after a search in PBEsol, and corrected for its size", "program": "VASP 6.6.1, with our DFT code for the band gap and the permittivities, and pydefect 0.10.1 for the correction"}, "notes": ["Only the nearest neighbours are listed, so longer bonds may be left out.", "A shallow level's depth isn't the hybrid's own, since the model takes its mass and permittivity from the study in r²SCAN.", "The remaining notes are on the crystal's structure and ground state.", "r²SCAN puts Cu's and Ag's filled d levels too high, so such a compound's gap is typically 0.6 to 1.1 eV too narrow, and can close."], "caution": "Some of these results are doubtful; see the notes after them.", "values": {"host_band_gap_eV": 1.04, "stable_charges": [1, 0], "transition_levels": [{"charges": "+1/0", "above_valence_band_eV": 1.03, "below_conduction_band_eV": 0.01, "kind": "shallow donor"}]}, "structure": {"cell": {"a": 12.778, "b": 5.715, "c": 5.678, "beta": 116.22}, "sites": [["Cu", "4c", 0.1382, 0, 0.415], ["In", "4c", 0.1297, 0.4597, 0.8648], ["Te", "2a", 0, 0.7695, 0], ["S", "2b", 0, 0.1974, 0.5], ["S", "4c", 0.2498, 0.7282, 0.7255]], "relaxed_in": "r²SCAN", "starting_structure": "a calculated one from the Open Quantum Materials Database"}, "ground_state": {"method": "r²SCAN", "program": "our DFT code", "energy_above_hull_meV_per_atom": 29, "magnetic_order": "none"}, "notes_on_the_results": {"notes": ["Charges from +1 to −1 were calculated, in a supercell of 48 atoms whose images lie 10.7 Å apart. There, at one mean-value k-point, away from Γ, VASP relaxed twelve defect structures with PBEsol, and then, with r²SCAN, the best at each charge that the defect held. A relaxation stops, often at its first step in the second functional, once it is predicted to gain under 4 meV more in the first or 8 meV in the second, and that gain is counted. One that runs out of steps may have up to 50 meV left. The size correction (after Kumagai and Oba) uses a static permittivity of 11.4 to 12.5 by axis, from our DFT code's perturbation theory with r²SCAN. That functional gives this crystal a direct gap of only 0.34 eV, so the permittivity is a rough one, from a coarse k-mesh that avoids the points of high symmetry. Of two sites it is on the one that is lowest at a charge of +1, by 0.05 eV in PBEsol. Its other charges were started only there, and on another site its levels may differ.", "VASP then ran HSE06 on two of the defect's structures and on the perfect cell, with the atoms held. Those are the states that were stable in r²SCAN or might become so, and the hybrid hasn't tested any other charge. The valence-band top is the perfect cell's highest level, moved by r²SCAN's step from its k-point to the true top, and the gap of 1.0 eV is HSE06's by our DFT code. These values leave out spin–orbit coupling, which narrows the ground state's gap by 0.02 eV.", "As the Fermi level rises through the gap, the defect's charge goes from +1 to 0. (+1/0) is shallow: no deeper state of its electron was found, and a hydrogen-like model with a calculated band mass of 0.11 free-electron masses binds it by roughly 0.01 eV. No negative state was found to be stable in the gap (though −1 misses by under 0.01 eV).", "Counting from the valence-band top, the study from r²SCAN's energies, in the same gap, has (+1/−1) at 0.94 eV.", "At a charge of +1, it has 2 In at 2.15 to 2.19 Å, where S had 2 Cu at 2.32 Å and 2 In at 2.53 Å (of which 2 Cu are now 3.65 to 3.68 Å away), and lies 1.0 Å off the site, and 2 Cu atoms have moved 0.7 Å away from the defect's site."], "on_the_method": {"known_error": "Twenty donors' levels were 0.13 eV from measured ones on average, but the eight deeper than 0.1 eV were 0.3 off and the worst 1.2."}}, "run_times": {"this_property": ["Our DFT code, r²SCAN single point (8 atoms, 48 k-points): 7 s on 4 vCPUs (Intel Xeon 6975P-C).", "Our DFT code, HSE06 single point (8 atoms, 75 k-points): 71 s on 16 vCPUs (AMD EPYC).", "Our DFT code, r²SCAN single point with band energies (8 atoms, 5×5×5 k-mesh, bands at 4 k-points): 12 s on 4 vCPUs (AMD EPYC).", "Our DFT code, r²SCAN DFPT permittivity and Born charges with their ground state (8 atoms, 48 k-points): 5.6 min on 4 vCPUs (Intel Xeon 6975P-C).", "Our DFT code, r²SCAN DFPT Γ-point phonons with their ground state (8 atoms, 48 k-points): 58 min on 4 vCPUs (Intel Xeon 6975P-C).", "pydefect, finite-size charge corrections, 15 runs: 2 to 3 s each on 4 vCPUs, summing to 35 s.", "Its runs, timed or not, include those on the perfect crystal, and the semilocal search for the defect's structures."]}}